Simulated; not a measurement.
{"formula": "C2H6N8O3Pb", "space_group": "P2_1/c", "property": "spin–orbit splittings at the band edges", "method": {"name": "r²SCAN with spin–orbit coupling", "program": "dft", "known_error": "In our tests on 11 semiconductors with no atom heavier than tellurium, r²SCAN's split-off energies were typically 5% under the measured ones (in Carrier and Wei, arXiv:cond-mat/0403409), while its gaps are usually too narrow, and its spin splittings have had only one test against measurement (Sakano et al., arXiv:1205.3005)."}, "notes": ["The bands, and so the gap, were made self-consistent with spin–orbit coupling, with no atom moved.", "The crystal has an inversion, which with time reversal keeps every level twofold, so no band's spins are split.", "Coordinates of k are in the reciprocal axes of the conventional cell.", "The remaining notes are on the crystal's structure and ground state.", "The gap in r²SCAN+rVV10 is typically 20 to 30% too narrow, by our tests.", "With spin–orbit coupling a gap in r²SCAN+rVV10 is usually too narrow, so it needn't be nearer the real one than the gap without."], "caution": "The crystal's structure or ground state is in some doubt; see the notes after the results.", "structure": {"cell": {"a": 6.539, "b": 13.658, "c": 10.235, "beta": 115.26}, "sites": [["Pb", "4e", 0.1385, 0.1987, 0.0707], ["C", "4e", 0.244, 0.06, 0.532], ["C", "4e", 0.2543, 0.062, 0.6753], ["O", "4e", 0.2242, 0.5923, 0.592], ["O", "4e", 0.252, 0.718, 0.9887], ["O", "4e", 0.4232, 0.7051, 0.3012], ["N", "4e", 0.2134, 0.1137, 0.3305], ["N", "4e", 0.2175, 0.1424, 0.4558], ["N", "4e", 0.2223, 0.1454, 0.7322], ["N", "4e", 0.2351, 0.0184, 0.3308], ["N", "4e", 0.2349, 0.1205, 0.8607], ["N", "4e", 0.254, 0.5179, 0.9564], ["N", "4e", 0.2723, 0.0264, 0.8806], ["N", "4e", 0.2863, 0.5129, 0.2655], ["H", "4e", 0.2272, 0.5534, 0.6734], ["H", "4e", 0.2578, 0.5475, 0.5287], ["H", "4e", 0.2579, 0.6454, 0.984], ["H", "4e", 0.3344, 0.736, 0.0902], ["H", "4e", 0.3671, 0.7344, 0.3673], ["H", "4e", 0.3662, 0.6366, 0.2856]], "relaxed_in": "r²SCAN+rVV10", "starting_structure": "a measured one from the Crystallography Open Database"}, "values": {"r²SCAN_gap_without_the_coupling_eV": 4.26, "r²SCAN_gap_with_the_coupling_eV": 4.15, "valence_top_at": "near k = (0.12, 0, 0.38)", "conduction_bottom_at": "near k = (0.21, 0, −0.17)", "valence_spin_splitting_meV": 0, "valence_spin_splitting_coefficient_α_eV_Å": 0, "conduction_spin_splitting_meV": 0, "conduction_spin_splitting_coefficient_α_eV_Å": 0}, "ground_state": {"method": "r²SCAN+rVV10", "program": "dft", "energy_above_hull_meV_per_atom": 206, "magnetic_order": "none"}, "notes_on_the_results": {"notes": ["Without the coupling, neither edge is a threefold level that lies clear of the other bands, so no split-off energy is given.", "The remaining notes are on the crystal's structure and ground state.", "Its volume ends 6% smaller than in the measured structure from which it began. The calculation leaves out thermal and zero-point expansion.", "The ground state's band edges weren't searched for again with spin–orbit coupling, so its gap with that may be too wide."]}, "run_times": {"this_property": ["r²SCAN single point, 2 runs (80 atoms): 11 s (12 k-points) and 20 s (48 k-points) on 16 vCPUs (AMD EPYC).", "r²SCAN single point with band energies, 2 runs (80 atoms, 12 k-points): 39 s (bands at 73 k-points) and 49 s (bands at 58 k-points) on 16 vCPUs (AMD EPYC).", "r²SCAN+SOC single point with band energies (80 atoms, 12 k-points, with a search for the band edges over many further k-points): 44 s on 16 vCPUs (AMD EPYC).", "Together these used 43 vCPU-minutes."]}}